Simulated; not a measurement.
{"series": "recombinative desorption, as the cover of the other sites changes (reaction: Cl* + H* → HCl(g); crystal: Si₀.₇₅Ge₀.₂₅; face: (001)-2×1; at the two atoms of one dimer (Si–Cl and Si–H))", "what_changes": "the cover of the other sites", "about": "These values are gathered from the members' own records, and the series may have further members that aren't given here. A pair of members is compared in the methods that have both. The methods disagree on it if two put it in opposite orders, each by more than any stated margin, and it's otherwise too close to tell if one is within that margin. Signs are counted likewise. A percentage is null where the mean size is within the margin. Agreement between methods doesn't show that they're right.", "quantities": [{"quantity": "the largest rise on the whole way from the reactants to the products, any desorption included, in eV", "methods_and_checks": [{"for": ["H"], "about": "Plane-wave PAW DFT on slabs in the DFT code, with no zero-point terms. A learned potential proposed the structures, r²SCAN+rVV10 converged them, and any other method is a single point on those. This sort of step missed our check against measurements. Against 6 measured barriers to the desorption of H₂ from Si, Ge and diamond, and of HCl and HBr from Ge, with zero-point terms added and the lowest of our mechanisms for each, r²SCAN+rVV10 was off by 0.33 eV on average (15% of their mean size), and too high in 4. On the same structures the error was 0.34 eV (15%) in HSE06-D3(BJ), 0.43 eV (19%) in rev-vdW-DF2, 0.49 eV (21%) in RPBE. Of 8 differences over 0.3 eV between those cases, r²SCAN+rVV10 had the right sign in 8, and was off by 0.63 eV (39%) on average. Most of the references rest on desorption peaks with an assumed prefactor, and are uncertain by about 15%. The largest misses, on diamond, are each for one mechanism. RPBE has no dispersion term, so can put a state that dispersion binds, as it does a large adsorbed molecule, far too high. The methods' agreement is therefore also counted without it. A value “on a cluster” is a hybrid's on the slab, corrected to the named method on a cluster that is cut from it, and so isn't independent of that hybrid's."}, {"for": ["none"], "about": "Plane-wave PAW DFT on slabs in the DFT code, with no zero-point terms. A learned potential proposed the structures, r²SCAN+rVV10 converged them, and any other method is a single point on those. This sort of step missed our check against measurements. Against 6 measured barriers to the desorption of H₂ from Si, Ge and diamond, and of HCl and HBr from Ge, with zero-point terms added and the lowest of our mechanisms for each, r²SCAN+rVV10 was off by 0.33 eV on average (15% of their mean size), and too high in 4. On the same structures the error was 0.34 eV (15%) in HSE06-D3(BJ), 0.43 eV (19%) in rev-vdW-DF2, 0.49 eV (21%) in RPBE. Of 8 differences over 0.3 eV between those cases, r²SCAN+rVV10 had the right sign in 8, and was off by 0.63 eV (39%) on average. Most of the references rest on desorption peaks with an assumed prefactor, and are uncertain by about 15%. The largest misses, on diamond, are each for one mechanism. RPBE has no dispersion term, so can put a state that dispersion binds, as it does a large adsorbed molecule, far too high. The methods' agreement is therefore also counted without it."}], "members": [{"member": "H", "note": "No saddle was found.", "r²SCAN+rVV10": 3.04, "CCSD(T) on a cluster": 3.01, "HSE06-D3(BJ)": 2.98, "rev-vdW-DF2": 2.77, "RPBE": 2.46, "ωB97M-V": 3.16}, {"member": "none", "note": "Its own record lists a doubt.", "r²SCAN+rVV10": 2.88, "HSE06-D3(BJ)": 2.8, "rev-vdW-DF2": 2.6, "RPBE": 2.3}], "agreement": {"margin": 0.03, "all methods but CCSD(T) on a cluster and RPBE": {"on_each_member's_sign": {"agree": 2, "disagree": 0}, "on_each_pair's_order": {"agree": 1, "disagree": 0}}, "all methods": {"on_each_member's_sign": {"agree": 2, "disagree": 0}, "on_each_pair's_order": {"agree": 1, "disagree": 0}}, "HSE06-D3(BJ) against r²SCAN+rVV10": {"on_each_member's_sign": {"agree": 2, "disagree": 0}, "on_each_pair's_order": {"agree": 1, "disagree": 0}, "mean_difference": -0.07, "mean_absolute_difference_as_percent_of_the_mean_size": 2.4, "mean_absolute_difference_in_changes_between_members_as_percent_of_their_mean_size": 12.5}, "rev-vdW-DF2 against r²SCAN+rVV10": {"on_each_member's_sign": {"agree": 2, "disagree": 0}, "on_each_pair's_order": {"agree": 1, "disagree": 0}, "mean_difference": -0.275, "mean_absolute_difference_as_percent_of_the_mean_size": 9.3, "mean_absolute_difference_in_changes_between_members_as_percent_of_their_mean_size": 6.2}, "RPBE against r²SCAN+rVV10": {"on_each_member's_sign": {"agree": 2, "disagree": 0}, "on_each_pair's_order": {"agree": 1, "disagree": 0}, "mean_difference": -0.58, "mean_absolute_difference_as_percent_of_the_mean_size": 19.6, "mean_absolute_difference_in_changes_between_members_as_percent_of_their_mean_size": 0.0}}}, {"quantity": "the reaction energy, in eV", "methods_and_checks": [{"for": ["H"], "about": "Plane-wave PAW DFT on slabs in the DFT code, with no zero-point terms. A learned potential proposed the structures, r²SCAN+rVV10 converged them, and any other method is a single point on those. This sort of step missed our check against measurements. Against 6 measured barriers to the desorption of H₂ from Si, Ge and diamond, and of HCl and HBr from Ge, with zero-point terms added and the lowest of our mechanisms for each, r²SCAN+rVV10 was off by 0.33 eV on average (15% of their mean size), and too high in 4. On the same structures the error was 0.34 eV (15%) in HSE06-D3(BJ), 0.43 eV (19%) in rev-vdW-DF2, 0.49 eV (21%) in RPBE. Of 8 differences over 0.3 eV between those cases, r²SCAN+rVV10 had the right sign in 8, and was off by 0.63 eV (39%) on average. Most of the references rest on desorption peaks with an assumed prefactor, and are uncertain by about 15%. The largest misses, on diamond, are each for one mechanism. RPBE has no dispersion term, so can put a state that dispersion binds, as it does a large adsorbed molecule, far too high. The methods' agreement is therefore also counted without it. A value “on a cluster” is a hybrid's on the slab, corrected to the named method on a cluster that is cut from it, and so isn't independent of that hybrid's."}, {"for": ["none"], "about": "Plane-wave PAW DFT on slabs in the DFT code, with no zero-point terms. A learned potential proposed the structures, r²SCAN+rVV10 converged them, and any other method is a single point on those. This sort of step missed our check against measurements. Against 6 measured barriers to the desorption of H₂ from Si, Ge and diamond, and of HCl and HBr from Ge, with zero-point terms added and the lowest of our mechanisms for each, r²SCAN+rVV10 was off by 0.33 eV on average (15% of their mean size), and too high in 4. On the same structures the error was 0.34 eV (15%) in HSE06-D3(BJ), 0.43 eV (19%) in rev-vdW-DF2, 0.49 eV (21%) in RPBE. Of 8 differences over 0.3 eV between those cases, r²SCAN+rVV10 had the right sign in 8, and was off by 0.63 eV (39%) on average. Most of the references rest on desorption peaks with an assumed prefactor, and are uncertain by about 15%. The largest misses, on diamond, are each for one mechanism. RPBE has no dispersion term, so can put a state that dispersion binds, as it does a large adsorbed molecule, far too high. The methods' agreement is therefore also counted without it."}], "members": [{"member": "H", "r²SCAN+rVV10": 3.04, "CCSD(T) on a cluster": 3.01, "HSE06-D3(BJ)": 2.98, "rev-vdW-DF2": 2.77, "RPBE": 2.46, "ωB97M-V": 3.16}, {"member": "none", "note": "Its own record lists a doubt.", "r²SCAN+rVV10": 2.88, "HSE06-D3(BJ)": 2.8, "rev-vdW-DF2": 2.6, "RPBE": 2.27}], "agreement": {"margin": 0.03, "all methods but CCSD(T) on a cluster and RPBE": {"on_each_member's_sign": {"agree": 2, "disagree": 0}, "on_each_pair's_order": {"agree": 1, "disagree": 0}}, "all methods": {"on_each_member's_sign": {"agree": 2, "disagree": 0}, "on_each_pair's_order": {"agree": 1, "disagree": 0}}, "HSE06-D3(BJ) against r²SCAN+rVV10": {"on_each_member's_sign": {"agree": 2, "disagree": 0}, "on_each_pair's_order": {"agree": 1, "disagree": 0}, "mean_difference": -0.07, "mean_absolute_difference_as_percent_of_the_mean_size": 2.4, "mean_absolute_difference_in_changes_between_members_as_percent_of_their_mean_size": 12.5}, "rev-vdW-DF2 against r²SCAN+rVV10": {"on_each_member's_sign": {"agree": 2, "disagree": 0}, "on_each_pair's_order": {"agree": 1, "disagree": 0}, "mean_difference": -0.275, "mean_absolute_difference_as_percent_of_the_mean_size": 9.3, "mean_absolute_difference_in_changes_between_members_as_percent_of_their_mean_size": 6.2}, "RPBE against r²SCAN+rVV10": {"on_each_member's_sign": {"agree": 2, "disagree": 0}, "on_each_pair's_order": {"agree": 1, "disagree": 0}, "mean_difference": -0.595, "mean_absolute_difference_as_percent_of_the_mean_size": 20.1, "mean_absolute_difference_in_changes_between_members_as_percent_of_their_mean_size": 18.7}}}]}